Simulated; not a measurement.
{"formula": "UB4", "space_group": "P4/mbm", "property": "relaxed structure and ground state", "method": {"name": "r²SCAN", "program": "dft", "spin_orbit_shift_from": {"band gap": "r²SCAN+SOC", "formation energy": "r²SCAN+SOC"}, "in_general": "The crystal is relaxed with density functional theory in a plane-wave PAW code, using r²SCAN, a meta-GGA functional, with spin. DFT starts from a learned potential's guess (PET-MAD or PET-OMat) where that lies near the starting structure, and from the starting structure too where the guess goes far. A few collinear magnetic orders are tried wherever a moment survives, and the relaxation keeps the starting symmetry unless such an order lowers it. All this is at 0 K, for perfectly ordered crystals, without zero-point energy, spin–orbit coupling, a Hubbard U or long-range dispersion forces.", "caveats": ["The moments on uranium are the spins alone, without the orbital moment, which opposes the spin and is usually as large or larger. The real moments on uranium, and their order, may be quite different, and in many such metals they vanish.", "DFT can miss strong correlation in the 5f bands of uranium, so the real states at the Fermi level may be quite different.", "In our tests, r²SCAN's volumes for metals with moments on uranium ran from 4% too small to 7% too large."]}, "notes": ["A partly filled 5f shell has several states in r²SCAN, and a calculation can end in one that is up to 0.1 eV per atom above the lowest, with another gap and another ranking of the magnetic orders. In our tests, r²SCAN's volumes for metals with moments on uranium ran from 4% too small to 7% too large.", "The moments on uranium are the spins alone, without the orbital moment, which opposes the spin and is usually as large or larger. The real moments on uranium, and their order, may be quite different, and in many such metals they vanish.", "Uranium has no stable isotope, so this crystal is radioactive."], "caution": "Some of these results are doubtful; see the notes after them.", "structure": {"cell": {"a": 7.096, "c": 4.013}, "sites": [["U", "4g", 0.1887, 0.6887, 0], ["B", "4e", 0, 0, 0.2004], ["B", "4h", 0.4122, 0.9122, 0.5], ["B", "8j", 0.0377, 0.1774, 0.5]], "relaxed_in": "r²SCAN", "starting_structure": "a measured one from the Crystallography Open Database", "before_relaxation": {"space_group": "P4/mbm", "cell": {"a": 7.08, "c": 3.978}, "sites": [["U", "4g", 0.19, 0.69, 0], ["B", "4e", 0, 0, 0.213], ["B", "4h", 0.414, 0.914, 0.5], ["B", "8j", 0.042, 0.174, 0.5]]}}, "values": {"volume_Å3_per_atom": 10.1, "density_g_per_cm3": 9.25, "formation_energy_eV_per_atom": -0.564, "cohesive_energy_eV_per_atom": 6.61, "band_gap_eV": 0.0, "formation_energy_with_spin_orbit_eV_per_atom": -0.569, "band_gap_with_spin_orbit_eV": 0.0, "magnetic_order": "antiferromagnetic", "net_spin_moment_μB_per_formula_unit": 0.0, "largest_atomic_spin_moment_μB": 1.85}, "measured": ["Measured at an unlisted temperature: a = 7.080 Å and c = 3.978 Å (Blum and Bertaut, Acta Crystallographica, 1954; COD 1008113). The relaxed volume is 1.3% larger. In the measured cell, the relaxed fractional coordinates put every atom within 0.05 Å of its measured place."], "notes_on_the_results": {"notes": ["Relaxed UB₄: space group P4/mbm, 20 atoms in the primitive cell, 10.10 Å³ per atom, 9.25 g/cm³", "Neighbours: U has 18 B at 2.71 to 3.01 Å and 5 U (4 at 3.65 and 1 at 3.79 Å). B1 has 5 B (1 at 1.61 and 4 at 1.76 Å) and 4 U at 2.71 Å. B2 has 3 B (2 at 1.70 and 1 at 1.76 Å) and 6 U (4 at 2.90 and 2 at 3.01 Å). B3 has 5 B (1 at 1.70, 2 at 1.76 and 2 at 1.82 Å) and 4 U (2 at 2.74 and 2 at 2.79 Å).", "Formation energy: −0.564 eV per atom, from α-U (space group Cmcm) and α-rhombohedral B (space group R-3m).", "Cohesive energy: 6.61 eV per atom, from free atoms. The elements' own are U 5.46, B 6.19. U's measured enthalpy of sublimation is 5.5 eV (the OECD NEA's Chemical Thermodynamics). The method's error in an element's own can carry over to a compound's. The calculated values leave out spin–orbit coupling, which hardly changes the cohesive energy of this crystal. That estimate combines the change in its formation energy with those in the elements' own cohesive energies.", "Magnetism: antiferromagnetic, with no net moment. Spins are opposed in half of the U–U pairs at 3.65 Å and in all at 3.79 Å. The spins form alternating (101) layers, 1.7 Å apart. The moments within atomic spheres, whose radii are about 0.4 of each atom's shortest bond and so grow with it, are U ±1.85 μB.", "This is the lowest state found from 12 collinear starts. On the structure relaxed from parallel spins, rougher runs with fewer k-points give the states these energies in meV per U, by the share of U–U pairs that are opposed: this order (half at 3.65 Å, all at 3.76 Å and none at 4.01 Å), −32; half at 3.65 Å, all at 3.76 Å and all at 4.01 Å, −27; none at 3.65 Å, none at 3.76 Å and all at 4.01 Å, −22; all at 3.65 Å, none at 3.76 Å and all at 4.01 Å, −17.0; parallel, 0. With each relaxed and with the full k-points, this state lies 47 meV per U below parallel spins. The list leaves out further states, from +0.8 up.", "The fillings of the 5f orbitals in these states weren't compared, so some of the difference between them may not be a coupling of the spins. A test from parallel spins can end in the filling that they have here, and so can't rule that out.", "This order strains the crystal by up to 0.2% and shifts atoms by up to 0.01 Å, which is averaged out in the structure above.", "Band gap (r²SCAN): none, or under 0.05 eV, as the valence and conduction bands touch or nearly do. They are at most 0.01 eV apart, and the search goes no further. The density of states at the Fermi level, averaged over about 0.1 eV, is 0.11 per eV per atom. DFT can miss strong correlation in the 5f bands of uranium, so the real states at the Fermi level may be quite different.", "Band gap in r²SCAN, with spin–orbit coupling: none, or at most 0.04 eV. Without it there is none, as the valence and conduction bands touch. The coupling raises the density of states at the Fermi level by 0.11 per eV per atom, to 0.22.", "Spin moments in μB with the coupling (and without it, on the same k-mesh), given without their signs, and started from the ground state's own along c: U 1.59 (1.85). Orbital moments aren't counted.", "In r²SCAN the coupling lowers the formation energy by 0.005 eV per atom, to −0.569."]}, "run_times": {"this_calculation": ["r²SCAN single point, 3 runs (20 atoms): from 21 s (160 k-points, light settings) to 53 s (160 k-points, spin-polarised, light settings) on 4 vCPUs, summing to 1.9 min.", "r²SCAN single point, 14 runs (spin-polarised): from 17 s (20 atoms, 160 k-points, light settings) to 5.8 min (20 atoms, 450 k-points) on 16 vCPUs, summing to 15 min.", "r²SCAN relaxation, 4 runs (20 atoms, spin-polarised): from 97 s (192 k-points, 7 steps) to 8.1 min (180 k-points, 7 steps) on 16 vCPUs (AMD EPYC), summing to 19 min.", "r²SCAN single point with band energies, 4 runs (20 atoms, 450 k-points, spin-polarised): from 4.8 min (bands at 24 k-points) to 6.5 min (bands at 589 k-points) on 16 vCPUs (AMD EPYC), summing to 22 min.", "r²SCAN single point with density of states (20 atoms, 108 k-points, 864-point k-mesh for the density of states, spin-polarised): 2.1 min on 16 vCPUs (AMD EPYC).", "r²SCAN+SOC single point with density of states (20 atoms, 108 k-points, 864-point k-mesh for the density of states): 15 min on 16 vCPUs (AMD EPYC).", "r²SCAN+SOC single point with band energies (20 atoms, 108 k-points, bands at 16 k-points): 11 min on 16 vCPUs (AMD EPYC).", "Together these used 23 vCPU-hours."]}}